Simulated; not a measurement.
{"formula": "CrIrBr6", "space_group": "C2", "property": "one free layer's structure and bands, and the energy to peel it off the crystal", "method": {"name": "r²SCAN+U+rVV10 (U = 1 eV on Cr), with HSE06 for the gap that is marked so", "program": "dft", "known_error": "Layers with moments or a Hubbard U are all but untested against measurement, and in our tests of r²SCAN+rVV10 on others its exfoliation energies lay within the wide scatter of measurements for three crystals and 35% under the one measurement for a fourth, the gaps of 11 monolayers were on average a fifth narrower than tunnelling spectra give on a substrate (which itself narrows them), and the ionisation energies of three dichalcogenides were within 0.15 eV of the usual values on a substrate, so that with the narrow gaps their affinities came out 0.4 to 0.6 eV too large, while wide-gap BN's ionisation energy was 1.5 eV too small. Those tests were all without HSE06."}, "notes": ["Here k is in the reciprocal vectors of the layer's cell.", "The layer's gap and levels depend on the Hubbard U, and on the program: in our tests on three such layers, two programs' gaps differed by 0.03 to 0.5 eV.", "The layer's other figures leave out spin–orbit coupling.", "The free layer keeps the order of spins that it has within the crystal, and no other was tried.", "The shortest contact between the crystal's layers is Br–Br.", "The layer was relaxed with about 14 Å of vacuum between its images, keeping its symmetry, and wasn't tested for distortions or unstable vibrations. Its cell is converged to about 0.3% by its stress, with any steps made between relaxations in fixed cells.", "The space group and the ground state are the bulk crystal's, as are the sizes of the errors in the later notes, though their warnings about the method hold for the layer too.", "The remaining notes are on the crystal's structure and ground state.", "In our tests on five chlorides and bromides, the gap in r²SCAN with a U was up to 1.5 eV too narrow.", "r²SCAN+U+rVV10 can choose the wrong magnetic order, or give one to a crystal that really has none."], "caution": "Some of these results are doubtful; see the notes after them.", "structure": {"free_layer": {"layer_group_in_its_standard_setting": "p312", "cell": {"a": 6.314, "b": 6.314, "gamma": 120.0}, "columns": ["element", "x", "y", "height_Å", "moment_within_its_sphere_μB"], "atoms": [["Cr", 0.3333, 0.6667, 0.0, 2.91], ["Ir", 0.6667, 0.3333, 0.0, 0.0], ["Br", 0.3515, 0.3491, -1.43, -0.03], ["Br", 0.6509, 0.0025, -1.43, -0.03], ["Br", 0.9975, 0.6485, -1.43, -0.03], ["Br", 0.3515, 0.0025, 1.43, -0.03], ["Br", 0.6509, 0.6485, 1.43, -0.03], ["Br", 0.9975, 0.3491, 1.43, -0.03]], "relaxed_in": "r²SCAN+U+rVV10 (U = 1 eV on Cr)"}, "bulk_crystal": {"cell": {"a": 6.315, "b": 10.933, "c": 6.427, "beta": 108.22}, "sites": [["Cr", "2a", 0, 0, 0], ["Ir", "2a", 0, 0.6668, 0], ["Br", "4c", 0.2245, 0.8321, 0.2354], ["Br", "4c", 0.2496, 0.6594, 0.767], ["Br", "4c", 0.2534, 0.0085, 0.7669]], "relaxed_in": "r²SCAN+U+rVV10 (U = 1 eV on Cr)", "starting_structure": "a calculated one from the Open Quantum Materials Database"}}, "values": {"exfoliation_energy_meV_per_Å2": 14.3, "exfoliation_energy_meV_per_atom": 62, "layer_band_gap_eV": 1.62, "layer_gap_is_direct": null, "layer_least_direct_gap_within_one_spin_eV": 1.65, "layer_least_direct_gap_at": "a point near k = (0.36, 0.03)", "layer_band_gap_hse06_eV": 2.67, "layer_band_gap_with_spin_orbit_eV": 1.41, "layer_ionisation_energy_eV": 6.34, "layer_electron_affinity_eV": 4.72, "layer_magnetic_order": "ferromagnetic", "layer_net_moment_μB_per_formula_unit": 3.0, "layer_thickness_between_outermost_nuclei_Å": 2.86, "layer_strain_when_freed_percent": 0.0, "layer_spacing_in_the_crystal_Å": 6.1, "shortest_contact_between_layers_Å": 3.8}, "ground_state": {"method": "r²SCAN+U+rVV10", "program": "dft", "energy_above_hull_meV_per_atom": 7, "magnetic_order": "ferromagnetic", "kind_of_order_is_decided_in_this_method": false}, "notes_on_the_results": {"notes": ["The layer's gap comes out indirect, with its valence top at M and its conduction bottom at a point 0.6 of the way from Γ to K, but by under 0.1 eV, too little for the method to settle.", "In HSE06, by the DFT code, at the same positions and without spin–orbit coupling, the layer's gap is 2.67 eV. The crystal's gap in HSE06 is 2.34 eV.", "In the DFT code's r²SCAN+U+rVV10, the layer's gap is 1.41 eV with spin–orbit coupling and 1.62 eV without. The run with the coupling was started with the spins along the layer's normal.", "The remaining notes are on the crystal's structure and ground state.", "The magnetic order is undecided, since the lowest states are too close to rank with confidence.", "The gap depends on the order: in r²SCAN+U+rVV10 and on the same k-points, another state, with opposed spins and no net moment, has a gap that is 0.14 eV wider."]}, "run_times": {"this_property": ["r²SCAN+U+rVV10 single point, 6 runs (8 atoms, spin-polarised): from 20 s to 31 s (both of those: 16 k-points, cell with vacuum) on 4 vCPUs (Intel Xeon), summing to 2.4 min.", "r²SCAN+U+rVV10 single point, 3 runs (8 atoms, 80 k-points, spin-polarised): 11 to 14 s each on 16 vCPUs (Intel Xeon), summing to 37 s.", "r²SCAN+U+rVV10 relaxation in a fixed cell, 2 runs (8 atoms, 16 k-points, spin-polarised, cell with vacuum): 6 s (3 steps) and 13 s (4 steps) on 16 vCPUs.", "r²SCAN+U+rVV10 single point with band energies, 5 runs (8 atoms, spin-polarised, cell with vacuum): from 8 s (12 k-points, bands at 16 k-points) to 35 s (16 k-points, bands at 47 k-points) on 16 vCPUs, summing to 1.8 min.", "HSE06 single point with band energies, 2 runs (8 atoms, spin-polarised): 26 s (36 k-points, bands at 4 k-points) and 1.8 min (12 k-points, bands at 3 k-points, cell with vacuum) on 16 vCPUs.", "r²SCAN+U+rVV10+SOC single point with band energies, 2 runs (8 atoms, 12 k-points, cell with vacuum): 23 s (bands at 16 k-points) and 39 s (with a search for the band edges over many further k-points) on 16 vCPUs (Intel Xeon).", "Together these used 1.8 vCPU-hours."]}}